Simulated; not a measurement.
{"material": "amorphous Si₆₉Ge₃₁ oxide", "family": "silicate glasses and oxynitrides", "design": {"base": "Si", "second": "Ge", "second_percent": 31, "third": null, "third_percent": 0, "fourth": null, "fourth_percent": 0, "nitrogen": 0}, "nominal_atomic_percent": {"Ge": 10.33, "O": 66.67, "Si": 23.0}, "method": "One cell of this glass, which learned potentials quenched from the melt and DFT then relaxed. One cell's values scatter about the glass's. Springs kept the hot anions from pairing. So fast a quench leaves more disorder than a real glass has, and the composition may really crystallise or unmix. VASP then calculated the cells in r²SCAN+rVV10 at one k-point, without spin. A cell counts as relaxed if no force is over 0.15 eV/Å. A learned potential proposes how the ions follow a strain or a field, and directions in which it slides are pinned. That can leave one cell's modulus a fifth too high. The moduli are Voigt's averages, an upper bound. Neighbours are counted within 1.32 times the cation's usual distance to its three nearest anions, and their means are over the cations. The mean bond length averages each kind of bond's median. The formation energy is from the elements' crystals and molecules, whose runs had their own cutoff and k-meshes, with no correction. The electrons' responses are plain r²SCAN's. The spectrum is of independent electrons on a finer mesh, with the empty bands raised by HSE06's shift. Tauc's line is fitted where α is 30,000 to 100,000 per cm, and no gap is given where it ends well below the cells' lowest transitions. The index is at 633 nm, from ε∞ in a finite field, with that spectrum's dispersion.", "check_against_measurements": {"summary": "Against measurements on dense films and bulk glasses of oxides and oxynitrides, this method's mean error, and its root-mean-square error in a change, were: density 1% low and 5% (45 cases); Young's modulus 18% low and 21% (29 cases); index 1% high and 3% (34 cases); dielectric constant κ 3% low and 37% (76 cases); Tauc gap 13% low and 23% (31 cases, and 1 with no value). Over amorphous materials of all sorts, they were 1% high and 2% for 50 bond lengths, and 1% high and 13% for 53 coordination numbers. No formation energy or thermal conductivity was compared.", "properties": {"density": {"bar": "met", "least_change_taken_as_resolved": "12%"}, "Young's modulus": {"bar": "missed, with an error in a change of 21% (23% among films), against a bar of 11% and 64% for predicting no change", "least_change_taken_as_resolved": "26%"}, "refractive index": {"bar": "missed, with an error in a change of 4.1% among films, against a bar of 3.5% and 19% for predicting no change", "least_change_taken_as_resolved": "7%"}, "dielectric constant κ": {"bar": "missed, with an error in a change of 37% (45% among films), against a bar of 15% and 90% for predicting no change", "least_change_taken_as_resolved": "45%"}, "Tauc gap": {"bar": "missed, with an error in a change of 23%, against a bar of 9% and 39% for predicting no change", "least_change_taken_as_resolved": "26%"}, "mean bond length": {"bar": "missed, with an error in a change of 2.7% among films, against a bar of 2% and 22% for predicting no change", "least_change_taken_as_resolved": "4%"}, "mean coordination number": {"bar": "missed, with an error in a change of 13% (15% among films), against a bar of 10% and 69% for predicting no change", "least_change_taken_as_resolved": "17%"}}}, "atoms_in_the_cell": {"Ge": 10, "O": 66, "Si": 23}, "density_g_per_cm3": 2.722, "youngs_modulus_gpa": 54.782, "mean_coordination": 4.0, "mean_bond_length_angstrom": 1.66, "formation_energy_ev_per_atom": -2.555, "static_dielectric_constant": 4.286, "refractive_index": 1.519, "tauc_gap_ev": 5.926, "bulk_modulus_gpa": 34.838, "shear_modulus_gpa": 22.127, "electronic_dielectric_constant": 2.277, "hse06_gap_between_levels_at_gamma_ev": 5.662, "failures": [], "structure_from_the_learned_potential": {"cubic_cell_side_angstrom": 11.449, "positions_angstrom": {"Ge": [[6.778, 9.707, 2.546], [9.066, 6.175, 2.66], [6.787, 4.037, 3.53], [3.204, 9.984, 0.698], [3.385, 0.504, 5.811], [2.707, 2.553, 9.843], [0.27, 9.459, 1.279], [5.01, 4.493, 8.701], [7.208, 6.97, 8.923], [4.975, 2.978, 5.862]], "O": [[2.226, 0.581, 4.444], [0.922, 7.049, 4.66], [6.819, 11.43, 2.209], [3.293, 7.531, 3.623], [6.756, 9.097, 0.891], [3.595, 4.078, 9.675], [10.38, 6.681, 9.816], [9.258, 1.116, 2.662], [9.974, 2.275, 9.464], [9.571, 2.866, 0.644], [2.501, 5.023, 4.327], [10.814, 4.412, 10.568], [3.737, 2.853, 4.667], [9.999, 7.26, 3.603], [0.781, 8.387, 9.381], [10.688, 4.584, 8.085], [11.307, 9.847, 7.361], [3.529, 5.227, 0.863], [5.643, 6.135, 8.837], [8.15, 4.6, 10.946], [8.251, 4.992, 3.646], [1.112, 2.894, 9.154], [7.13, 8.552, 8.198], [4.67, 8.574, 7.448], [0.773, 8.603, 2.69], [4.942, 1.24, 6.217], [5.496, 4.847, 2.668], [5.524, 10.744, 8.657], [10.711, 10.637, 2.012], [8.517, 6.142, 8.093], [9.77, 0.48, 0.045], [9.069, 10.53, 6.142], [11.004, 9.358, 4.851], [6.39, 3.537, 9.159], [7.544, 0.641, 4.643], [3.482, 10.235, 5.983], [6.418, 3.682, 5.199], [1.359, 6.48, 11.105], [2.075, 1.269, 6.787], [3.732, 1.285, 9.18], [1.015, 2.852, 4.88], [2.347, 2.899, 2.586], [7.936, 7.161, 1.836], [4.159, 10.779, 10.951], [1.987, 8.305, 7.098], [6.516, 10.175, 6.242], [5.751, 6.506, 0.613], [1.187, 4.072, 0.691], [10.977, 7.171, 7.37], [3.425, 10.25, 2.456], [5.445, 8.807, 3.242], [5.756, 3.864, 0.243], [3.686, 8.296, 1.069], [10.916, 8.309, 0.261], [1.502, 6.123, 2.245], [9.995, 5.397, 1.404], [7.058, 2.514, 2.746], [11.204, 0.484, 5.622], [2.46, 1.96, 0.041], [7.869, 9.596, 3.939], [1.522, 10.189, 0.298], [2.979, 10.251, 8.597], [0.288, 1.607, 1.565], [4.475, 4.078, 7.104], [7.604, 1.991, 10.741], [7.664, 7.38, 10.556]], "Si": [[0.165, 7.435, 10.536], [6.959, 3.49, 10.67], [2.348, 3.434, 4.103], [11.343, 8.082, 3.957], [3.235, 9.304, 7.286], [5.116, 5.108, 1.099], [9.634, 4.417, 0.192], [1.537, 2.59, 1.233], [5.983, 9.533, 7.634], [4.101, 11.152, 9.366], [0.512, 8.418, 7.784], [10.664, 10.433, 5.993], [7.729, 10.582, 5.252], [7.01, 7.516, 0.566], [9.217, 1.842, 10.849], [11.065, 3.505, 9.264], [10.134, 6.123, 8.309], [2.086, 6.449, 3.714], [3.938, 8.672, 2.678], [10.379, 0.702, 1.571], [7.69, 1.064, 3.072], [1.925, 5.506, 0.828], [1.122, 1.317, 5.434]]}}, "structure_relaxed_by_dft": {"cubic_cell_side_angstrom": 11.4, "positions_angstrom": {"Ge": [[6.76, 9.675, 2.512], [9.046, 6.16, 2.646], [6.758, 4.042, 3.531], [3.192, 9.957, 0.7], [3.382, 0.484, 5.754], [2.693, 2.542, 9.791], [0.265, 9.416, 1.293], [4.973, 4.484, 8.673], [7.172, 6.94, 8.873], [4.974, 2.943, 5.852]], "O": [[2.204, 0.561, 4.396], [0.925, 7.012, 4.673], [6.781, 11.399, 2.175], [3.29, 7.502, 3.624], [6.724, 9.069, 0.859], [3.559, 4.083, 9.656], [10.316, 6.647, 9.766], [9.211, 1.133, 2.66], [9.924, 2.246, 9.404], [9.552, 2.836, 0.63], [2.539, 4.997, 4.325], [10.77, 4.386, 10.496], [3.75, 2.805, 4.637], [9.968, 7.252, 3.59], [0.771, 8.355, 9.359], [10.642, 4.56, 8.017], [11.259, 9.835, 7.362], [3.498, 5.209, 0.876], [5.596, 6.128, 8.807], [8.105, 4.576, 10.923], [8.237, 4.974, 3.63], [1.108, 2.867, 9.082], [7.125, 8.524, 8.149], [4.654, 8.524, 7.419], [0.806, 8.578, 2.705], [4.945, 1.198, 6.189], [5.463, 4.858, 2.678], [5.515, 10.703, 8.606], [10.637, 10.574, 2.036], [8.462, 6.092, 8.034], [9.728, 0.452, 0.049], [9.014, 10.496, 6.13], [10.972, 9.33, 4.861], [6.36, 3.527, 9.121], [7.485, 0.655, 4.619], [3.455, 10.164, 5.927], [6.41, 3.684, 5.205], [1.339, 6.452, 11.071], [2.082, 1.247, 6.75], [3.744, 1.301, 9.124], [1.024, 2.848, 4.859], [2.36, 2.885, 2.568], [7.909, 7.146, 1.829], [4.151, 10.747, 10.901], [1.969, 8.26, 7.071], [6.467, 10.114, 6.178], [5.724, 6.478, 0.596], [1.163, 4.04, 0.688], [10.912, 7.16, 7.33], [3.427, 10.228, 2.457], [5.441, 8.765, 3.218], [5.71, 3.835, 0.258], [3.655, 8.261, 1.065], [10.845, 8.26, 0.287], [1.473, 6.082, 2.264], [9.975, 5.382, 1.387], [7.005, 2.528, 2.721], [11.141, 0.502, 5.604], [2.444, 1.932, 0.03], [7.865, 9.569, 3.898], [1.506, 10.158, 0.306], [2.97, 10.218, 8.549], [0.294, 1.576, 1.579], [4.432, 4.039, 7.082], [7.558, 1.964, 10.708], [7.649, 7.342, 10.499]], "Si": [[0.143, 7.399, 10.502], [6.916, 3.463, 10.639], [2.365, 3.414, 4.086], [11.315, 8.059, 3.967], [3.22, 9.255, 7.248], [5.083, 5.091, 1.103], [9.603, 4.391, 0.186], [1.532, 2.563, 1.23], [5.967, 9.491, 7.585], [4.097, 11.117, 9.315], [0.501, 8.395, 7.764], [10.609, 10.408, 5.991], [7.69, 10.544, 5.216], [6.983, 7.487, 0.552], [9.172, 1.807, 10.79], [11.011, 3.476, 9.192], [10.078, 6.091, 8.253], [2.09, 6.417, 3.721], [3.926, 8.642, 2.674], [10.325, 0.689, 1.577], [7.639, 1.08, 3.05], [1.897, 5.476, 0.84], [1.119, 1.311, 5.403]]}}, "run_times": ["melt and quench on the learned potential PET-MAD-S 1.6, 2 runs (99 atoms): 3,506 to 3,688 s each on 4 vCPUs (Intel Xeon).", "r²SCAN+rVV10 relaxation in VASP, 6 runs (99 to 102 atoms): 552 to 1,271 s each on 16 vCPUs (AMD EPYC, Intel Xeon).", "r²SCAN response to a field in VASP, 4 runs (99 to 102 atoms): 1,110 to 2,840 s each on 16 vCPUs (AMD EPYC, Intel Xeon).", "r²SCAN response to a field in VASP (again, by damped steps, as the Born charges had missed their sum rule), 3 runs (99 atoms): 1,234 to 3,696 s each on 16 vCPUs (AMD EPYC).", "r²SCAN+rVV10 force constants in VASP, 4 runs (99 to 102 atoms): 1,093 to 1,314 s each on 16 vCPUs (AMD EPYC, Intel Xeon).", "r²SCAN+rVV10 elastic constants in VASP, 5 runs (99 to 102 atoms): 1,538 to 2,593 s each on 16 vCPUs (AMD EPYC, Intel Xeon).", "HSE06 levels in VASP, 4 runs (99 to 102 atoms): 191 to 420 s each on 16 vCPUs (AMD EPYC, Intel Xeon).", "r²SCAN optical spectrum in VASP, 4 runs (99 to 102 atoms): 524 to 1,480 s each on 16 vCPUs (AMD EPYC, Intel Xeon).", "melt and quench on the learned potential PET-MAD-S 1.6 (with VASP's single points, to correct its pressure), 4 runs (99 to 102 atoms): 5,595 to 6,265 s each on 4 vCPUs (AMD EPYC).", "r²SCAN+rVV10 elastic constants in VASP, with no result: 1,798 s on 16 vCPUs (AMD EPYC)."]}